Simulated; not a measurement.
{"title": "The residual resistivity of CuAl2 (θ phase) with Cl on sites of Al, 11.9 for each 100 of all its sites, which is 18% of its Al sites", "composition, at.%": {"Cu": 33.3, "Al": 54.8, "Cl": 11.9}, "the perfect crystal": "CuAl2 (θ phase), I4/mcm (140)", "series": ["The residual resistivity of CuAl2 (θ phase) with Cl on sites of Al", "The residual resistivity of CuAl2 (θ phase) with defects, about 12 for each 100 of all the crystal's sites", "The residual resistivity of aluminides with Cl on sites of Al, about 12 for each 100 of all the crystal's sites"], "method": "The Kubo–Greenwood formula, summed by our own script on the levels and velocities of plane-wave PAW DFT in VASP 6.6.1, in r²SCAN, PBEsol and LDA, all on structures that PBEsol relaxed at 400 eV on 2×2×2 k-points. Each method has one self-consistent run on each cell, on 8 other inequivalent k-points, at 400 eV, with a Gaussian smearing of 0.1 eV and the PBE PAW datasets Al, Cl and Cu. The runs have no spin, and no moments were tried. A periodic cell conducts perfectly by itself, so each one's conductivity, as a mean over directions, was summed with an added scattering rate η of 0.1 to 0.5 eV (a Lorentzian's half width), and fitted to 1/(ρ + aη) + cη. The result is the cells' mean ρ, and the extrapolation is our own. The atoms are at rest, so it leaves out phonons, as well as grain boundaries, surfaces, spin–orbit coupling and localisation beyond the cell.", "structures found by": "Three supercells of different shapes each had 70 Cu and 140 Al sites. In each, 25 random Al atoms were replaced by Cl. Each cell was shaken and relaxed on the learned potential PET-MAD, and PBEsol then relaxed its atoms and its cell. The disorder is frozen in, and wasn't annealed. We didn't calculate whether the crystal would hold so much, or would hold it in this form, so a real film may instead have other defects, clusters or a second phase.", "our tests": "We compared about 680 of our results with about 3 defects for each 100 sites, in PBEsol, with the dilute limit by another method and program, which they needn't match exactly. In hosts with ample carriers, about 530 defects with no spin gave a median of 0.99 times that limit, with four fifths between 0.78 and 1.22 times, and all between 0.3 and 2.5. Another 70 weak scatterers, whose limit is under 5 µΩ·cm, gave 0.8 to 2.3 times, and 34 that were run with spin 0.2 to 1.9. In semimetals and other hosts with few carriers, 46 gave 0.1 to 3.3 times. That leaves out the cases that we call unresolved and ten whose guests lay in another place, and no larger amount was compared. The functionals share these errors, so their spread is no bound on them.", "lab check": "This method narrowly passed its lab check on crystals. r²SCAN (or PBEsol, for three with moments) was off by a factor of 1.32 on average, where our limit for passing is 1.35, against the measured residual resistivities of 21 crystals with 2 to 26% of vacancies or solutes. It gave 0.6 to 1.3 times the measured value, but 3.5 times for one nitride whose perfect crystal is unstable. It put in the right order all ten pairs that differ only in amount, and whose measured values differ by over 20%. None had interstitials or exchanged atoms, and none was of NiAl, TiN, Ru, Mo, Rh or Ir.", "doubts": ["Some of these results are doubtful; see the notes after them."], "results": {"r²SCAN": {"the residual resistivity, in µΩ·cm": 123, "the same from each cell alone, µΩ·cm": [136, 104, 128], "the same from η of 0.2 to 0.6 eV, µΩ·cm": 124, "the same for the perfect crystal, which should give zero, µΩ·cm": 0.8, "states at the Fermi level, per eV and atom": 0.27, "the perfect crystal's states there": 0.29}, "PBEsol": {"the residual resistivity, in µΩ·cm": 114, "the same from each cell alone, µΩ·cm": [125, 98.7, 117], "the same from η of 0.2 to 0.6 eV, µΩ·cm": 115, "the same for the perfect crystal, which should give zero, µΩ·cm": 0.7, "states at the Fermi level, per eV and atom": 0.29, "the perfect crystal's states there": 0.31}, "LDA": {"the residual resistivity, in µΩ·cm": 112, "the same from each cell alone, µΩ·cm": [123, 98.3, 116], "the same from η of 0.2 to 0.6 eV, µΩ·cm": 113, "the same for the perfect crystal, which should give zero, µΩ·cm": 0.7, "states at the Fermi level, per eV and atom": 0.29, "the perfect crystal's states there": 0.31}}, "the methods' range, as % of their mean": 9, "the resistivity over the number of defects for each 100 of all the sites, µΩ·cm": {"r²SCAN": 10, "PBEsol": 9.6, "LDA": 9.4}, "each element's rough share of the states at the Fermi level within the atoms' spheres, in r²SCAN, %": {"Cu": 55, "Al": 37, "Cl": 8}, "the relaxed cells, in PBEsol": {"density, g/cm³": 4.22, "the perfect crystal's density, g/cm³": 4.49, "swelling over the perfect crystal with as many sites, % by volume (unsure by 0.5 points or more)": 9.3, "the largest principal strain of any cell against the perfect crystal, at equal volumes, % (unsure by up to 2 points)": 3.6, "rms move of the atoms from their sites, Å": 0.7, "shortest and typical distance from an atom of the first element to the nearest of the second, Å": {"Cl–Cl": [2.9, 3.03], "Cl–Cu": [2.17, 2.53], "Cl–Al": [2.23, 2.36], "Cu–Cu": [2.35, 2.46], "Cu–Al": [2.37, 2.46], "Al–Al": [2.52, 2.73]}}, "the first cell": {"vectors, Å": [[-12.044, -5.811, 4.893], [-6.541, 12.673, -4.872], [-2.79, -9.417, -12.561]], "atoms, Å": [["Al", -17.14, -0.82, -10.2], ["Al", -16.24, -6.94, -7.58], ["Al", -16.06, -4.98, -9.87], ["Al", -18.23, -3.49, -7.27], ["Al", -13.95, 1.78, -12.58], ["Al", -13.56, -4.14, -10.64], ["Al", -13.28, -1.61, -12.21], ["Al", -14.44, -0.39, -10.1], ["Al", -10.52, -1.1, -12.28], ["Al", -9.9, 0.89, -14.97], ["Al", -10.62, 1.76, -12.62], ["Al", -13.86, -10.69, -4.84], ["Al", -13.13, -7.99, -7.68], ["Al", -13.86, -7.1, -5.13], ["Al", -9.79, -7.08, -7.68], ["Al", -10.0, -5.07, -10.06], ["Al", -10.81, -4.32, -7.56], ["Al", -8.3, 0.42, -12.19], ["Al", -7.15, -3.92, -10.12], ["Al", -7.11, -2.07, -12.66], ["Al", -8.07, -1.22, -10.04], ["Al", -8.02, -5.02, -7.44], ["Al", -13.44, 2.53, -9.97], ["Al", -6.92, -7.87, -7.57], ["Al", -7.97, -6.83, -5.1], ["Al", -5.14, -2.02, -9.98], ["Al", -4.55, -4.67, -10.12], ["Al", -4.99, -3.99, -7.48], ["Al", -10.61, -7.91, -5.05], ["Al", -16.59, -0.38, -7.46], ["Al", -16.28, 1.61, -9.66], ["Al", -17.45, 2.77, -7.4], ["Al", -14.52, 1.49, -7.43], ["Al", -14.02, -1.36, -7.56], ["Al", -11.63, 4.63, -9.94], ["Al", -10.77, 1.91, -10.04], ["Al", -11.02, 2.06, -7.43], ["Al", -13.55, -10.55, -2.11], ["Al", -7.52, 2.03, -9.23], ["Al", -8.41, 5.9, -9.8], ["Al", -9.87, -6.92, -2.61], ["Al", -10.01, -4.97, -5.05], ["Al", -11.03, -3.87, -2.68], ["Al", -8.4, 0.24, -7.27], ["Al", -6.94, -3.95, -5.05], ["Al", -6.99, -2.21, -7.51], ["Al", -8.1, -1.01, -4.96], ["Al", -17.82, -1.73, -5.01], ["Al", -4.0, -0.89, -7.61], ["Al", -16.87, -4.33, -4.84], ["Al", -4.96, -2.08, -5.04], ["Al", -10.34, 5.74, -7.76], ["Al", -3.88, -4.92, -5.08], ["Al", -4.93, -3.95, -2.67], ["Al", -14.07, -4.86, -2.56], ["Al", -12.93, -7.93, -2.54], ["Al", -14.01, -6.69, -0.2], ["Al", -10.7, -7.71, -0.15], ["Al", -16.54, -1.0, -2.16], ["Al", -16.32, 1.53, -5.07], ["Al", -17.07, 2.12, -2.55], ["Al", -7.99, -4.95, -2.66], ["Al", -13.47, 2.41, -5.05], ["Al", -13.63, 4.95, -7.46], ["Al", -14.48, 5.84, -4.93], ["Al", -13.79, 1.89, -2.5], ["Al", -12.83, -3.67, -0.2], ["Al", -12.75, -1.77, -2.25], ["Al", -14.22, -0.65, -0.19], ["Al", -10.25, -1.01, -2.92], ["Al", -10.07, 0.96, -5.07], ["Al", -11.1, 2.59, -2.69], ["Al", -8.36, 7.48, -7.42], ["Al", -7.31, 1.69, -4.87], ["Al", -7.46, 4.39, -7.66], ["Al", -8.62, 5.3, -5.41], ["Al", -10.96, -1.58, -0.03], ["Al", -16.34, 5.96, -2.74], ["Al", -9.87, -4.87, -0.24], ["Al", -10.8, -3.79, 2.26], ["Al", -6.92, -3.87, -0.31], ["Al", -6.9, -2.05, -2.66], ["Al", -7.87, -0.87, -0.19], ["Al", -3.79, -0.78, -2.84], ["Al", -3.84, 1.01, -5.17], ["Al", -4.89, 1.92, -2.77], ["Al", -1.92, 1.19, -2.68], ["Al", -7.54, 7.96, -4.81], ["Al", -1.19, -1.51, -2.51], ["Al", -7.78, 11.29, -4.74], ["Al", -14.47, 7.82, -2.82], ["Al", -13.55, 2.15, 0.13], ["Al", -13.11, 4.59, -2.78], ["Al", -10.48, 5.12, -3.5], ["Al", -10.36, 7.49, -5.08], ["Al", -11.37, 8.61, -2.53], ["Al", -10.41, 1.84, -0.11], ["Al", -14.13, -6.9, -10.05], ["Al", -8.66, 7.11, -2.31], ["Al", -4.85, 1.76, -0.08], ["Al", -11.37, -3.7, -12.32], ["Al", -4.39, 5.49, -2.55], ["Al", -16.37, 0.99, -0.06], ["Al", -10.76, -7.9, -10.51], ["Al", -6.81, -2.12, 2.11], ["Al", -8.09, -4.77, -12.68], ["Al", -7.02, -10.76, -10.41], ["Al", -8.06, -7.01, -10.03], ["Al", -17.19, -7.93, -9.95], ["Al", -13.34, -1.43, 2.36], ["Al", -5.21, -3.97, -12.68], ["Al", -14.27, -11.18, -7.68], ["Al", -18.25, -3.46, -10.13], ["Al", -19.46, -1.17, -12.49], ["Al", -19.87, -1.16, -9.53], ["Cl", -11.61, 3.72, -13.3], ["Cl", -14.82, -5.33, -6.53], ["Cl", -12.82, -3.26, -8.59], ["Cl", -3.43, -6.77, -9.59], ["Cl", -13.5, -3.63, -4.45], ["Cl", -14.8, -0.18, -4.23], ["Cl", -10.16, -0.6, -8.67], ["Cl", -9.29, 4.95, -11.68], ["Cl", -12.21, -1.66, -6.14], ["Cl", -5.76, 2.74, -6.38], ["Cl", -18.69, 3.46, -3.8], ["Cl", -11.89, 3.83, -6.1], ["Cl", -8.76, 0.79, -1.62], ["Cl", -6.83, 3.5, -3.45], ["Cl", -17.2, -1.68, -13.06], ["Cl", -4.49, -1.97, -0.41], ["Cl", -12.73, 5.07, -0.52], ["Cl", -11.92, -9.55, -9.24], ["Cl", -6.88, 3.05, -0.5], ["Cl", -16.35, 5.04, -0.59], ["Cl", -5.59, 8.85, -3.39], ["Cl", -9.68, -11.44, -8.09], ["Cl", -11.76, -9.6, -6.22], ["Cl", -5.56, -9.26, -11.52], ["Cl", -3.85, -7.02, -12.61], ["Cu", -18.21, -5.68, -8.73], ["Cu", -6.14, -0.12, -11.18], ["Cu", -15.37, -2.55, -10.97], ["Cu", -16.31, -2.6, -8.77], ["Cu", -12.22, 0.26, -13.8], ["Cu", -12.37, 0.5, -11.28], ["Cu", -15.1, -8.98, -6.39], ["Cu", -15.11, -8.81, -3.87], ["Cu", -11.91, -6.22, -8.86], ["Cu", -11.83, -6.24, -6.39], ["Cu", -9.18, -3.05, -11.3], ["Cu", -9.04, -3.12, -8.76], ["Cu", -8.67, -8.98, -6.32], ["Cu", -15.32, 3.63, -8.66], ["Cu", -6.18, -5.87, -8.82], ["Cu", -5.93, -5.97, -6.31], ["Cu", -18.52, 0.77, -8.59], ["Cu", -18.34, 0.61, -6.12], ["Cu", -16.0, -2.55, -6.41], ["Cu", -15.5, -2.51, -3.9], ["Cu", -12.58, 0.55, -8.74], ["Cu", -12.44, 0.56, -6.22], ["Cu", -8.7, 2.73, -11.24], ["Cu", -9.52, 3.59, -8.81], ["Cu", -11.91, -6.13, -3.89], ["Cu", -11.95, -5.86, -1.43], ["Cu", -9.02, -3.01, -6.28], ["Cu", -8.98, -2.99, -3.84], ["Cu", -6.31, -0.11, -8.69], ["Cu", -5.99, -0.17, -6.27], ["Cu", -5.89, -6.0, -3.87], ["Cu", -12.48, 6.87, -6.29], ["Cu", -2.98, -2.89, -6.28], ["Cu", -2.95, -2.94, -3.74], ["Cu", -6.15, 6.13, -8.64], ["Cu", -6.45, 6.3, -6.22], ["Cu", -15.43, 3.65, -6.17], ["Cu", -15.27, 3.62, -3.7], ["Cu", -14.87, -2.74, -1.41], ["Cu", -2.94, 3.1, -3.82], ["Cu", -12.08, 0.56, -3.74], ["Cu", -12.16, 0.46, -1.29], ["Cu", -8.81, 2.64, -6.64], ["Cu", -9.3, 3.16, -4.3], ["Cu", -11.92, -5.71, 1.06], ["Cu", -11.84, -5.65, 3.62], ["Cu", -9.02, -2.8, -1.42], ["Cu", -8.91, -2.8, 1.01], ["Cu", -5.94, -0.05, -3.87], ["Cu", -5.77, -0.09, -1.39], ["Cu", -9.1, 9.48, -6.13], ["Cu", -9.12, 9.29, -3.59], ["Cu", -15.37, 3.08, -1.19], ["Cu", -18.0, -5.92, -11.2], ["Cu", -12.41, 6.77, -3.82], ["Cu", -11.0, 6.4, -1.55], ["Cu", -12.15, 0.48, 1.18], ["Cu", -15.14, -8.94, -8.86], ["Cu", -9.97, 4.14, -1.07], ["Cu", -12.11, -5.93, -11.28], ["Cu", -6.57, 5.97, -3.73], ["Cu", -9.29, -2.9, -13.79], ["Cu", -10.89, -1.35, 2.45], ["Cu", -12.39, -12.04, -6.16], ["Cu", -8.96, -9.28, -11.34], ["Cu", -8.65, -9.1, -8.93], ["Cu", -3.46, 3.46, -1.43], ["Cu", -6.3, -5.91, -11.42], ["Cu", -8.57, 2.84, -16.11], ["Cu", -8.28, 2.32, -13.69]]}, "notes_on_the_results": {"doubts": ["In the relaxation up to 34% of a cell's atoms on sites moved by over 0.6 Å, so the lattice has partly rebuilt itself, and the name says only how it began.", "A cell changed its shape by 4%, which a film's surroundings might not allow."]}, "run_times": ["relaxations with the learned potential PET-MAD, and not DFT, 4 runs (210 atoms): 43 to 849 s each on 4 vCPUs (AMD EPYC, Intel Xeon).", "PBEsol relaxation, in VASP, 10 runs (210 atoms): 405 to 7,722 s each on 32 vCPUs (AMD EPYC, Intel Xeon).", "r²SCAN single point with optical matrix elements, in VASP, 6 runs (210 atoms): 1,344 to 5,626 s each on 32 vCPUs (AMD EPYC, Intel Xeon).", "PBEsol single point with optical matrix elements, in VASP, 6 runs (210 atoms): 1,359 to 3,314 s each on 32 vCPUs (AMD EPYC, Intel Xeon).", "LDA single point with optical matrix elements, in VASP, 6 runs (210 atoms): 1,351 to 2,573 s each on 32 vCPUs (AMD EPYC, Intel Xeon)."]}